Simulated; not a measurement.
{"formula": "Bi3AmS6", "space_group": "P2_1/m", "property": "plasma frequency and Fermi velocity", "method": {"name": "r²SCAN+rVV10", "program": "The DFT code and BoltzTraP2 26.3.1", "known_error": "In our tests on 28 metals, its plasma frequencies missed the measured ones by 13% in the median and were mostly too high, most of all in the magnets Fe and FeSn, at 1.7 and 2.6 times the measured."}, "notes": ["BoltzTraP2 interpolated the bands from 324 irreducible k-points. The sums over the Fermi surface are at 300 K, without spin–orbit coupling. The plasma frequency is Drude's, unscreened. All electrons are taken to have one mean free path λ, which isn't calculated. Correlations that make electrons heavier are left out.", "In reality an actinide's 5f bands are much changed by spin–orbit coupling and by correlation, which are left out, so these figures are only a rough guide wherever those bands reach the Fermi level.", "These are the figures of the magnetic order that is given, and can change much with that order.", "The remaining notes are on the crystal's structure and ground state.", "Nearly all the compounds of Am from which the hull is built are copies of like elements' compounds, so a missing competing phase is likelier than usual.", "A partly filled 5f shell has several states in r²SCAN, and a calculation can end in one that is up to 0.1 eV per atom above the lowest, with another gap and another ranking of the magnetic orders. In our tests against measurement, r²SCAN bound trivalent americium too weakly, by about 0.8 eV for each Am atom, and tetravalent by 0.4. So it can make americium divalent where it really isn't.", "The ground state's moments on americium are the spins alone, without the orbital moments that spin–orbit coupling brings. In trivalent americium, the usual kind, the orbital moment cancels the spin, so americium may really have no moment.", "r²SCAN puts the filled 5f levels of americium too high and the empty ones too low, which can close a gap, and then makes its magnetic order unreliable.", "r²SCAN+rVV10 can give a metal moments that are too large, or that the real one lacks, and can choose the wrong order."], "caution": "Some of these results are doubtful; see the notes after them.", "values": {"plasma_frequency_eV": 0.33, "rms_fermi_velocity_1e5_m_per_s": 0.62, "resistivity_times_mean_free_path_1e-16_ohm_m2": 327, "lowest_plasma_frequency_eV": 0.19, "highest_plasma_frequency_eV": 0.45, "resistivity_times_mean_free_path_along_best_axis_1e-16_ohm_m2": 198, "resistivity_times_mean_free_path_along_worst_axis_1e-16_ohm_m2": 688, "spin_polarisation_of_current_percent": 100}, "structure": {"cell": {"a": 11.427, "b": 3.981, "c": 11.587, "beta": 106.1}, "sites": [["Bi", "2e", 0.0706, 0.25, 0.1652], ["Bi", "2e", 0.3464, 0.25, 0.9102], ["Bi", "2e", 0.8104, 0.25, 0.5172], ["Am", "2e", 0.4623, 0.25, 0.3133], ["S", "2e", 0.0282, 0.25, 0.3819], ["S", "2e", 0.091, 0.25, 0.9133], ["S", "2e", 0.3914, 0.25, 0.5356], ["S", "2e", 0.5727, 0.25, 0.8871], ["S", "2e", 0.6929, 0.25, 0.2476], ["S", "2e", 0.7399, 0.25, 0.7159]], "relaxed_in": "r²SCAN+rVV10", "starting_structure": "a guess, made by putting other elements into another crystal's structure, with its cell estimated from like compounds, by learned potentials and a fit to DFT's volumes"}, "ground_state": {"method": "r²SCAN+rVV10", "program": "dft", "energy_above_hull_meV_per_atom": 34, "magnetic_order": "ferromagnetic", "kind_of_order_is_decided_in_this_method": false}, "notes_on_the_results": {"notes": ["The plasma frequency is 0.45 eV along b, 0.28 at 14° from c and 0.19 at 14° from the normal to the bc plane, with a root mean square of 0.33.", "The resistivity times λ is 198 × 10⁻¹⁶ Ω m² along b, 373 at 11° from c and 688 at 11° from the normal to the bc plane, with a harmonic mean of 327.", "The mean plasma frequency is 0.33 eV for the majority spin and 0.00 eV for the minority spin, which add in squares. In these sums the two spins have 0.27 and 0.00 states per eV and atom. With one relaxation time, the current's spin polarisation is 100%, in favour of the majority spin.", "A plasma frequency under 0.2 eV may be mostly the k-mesh's noise.", "In this method it has few carriers, whose number rests on a slight overlap of the bands, so these figures are only rough.", "The remaining notes are on the crystal's structure and ground state.", "The magnetic order is undecided, since the lowest states are too close to rank with confidence."]}, "run_times": {"this_property": ["r²SCAN+rVV10 single point with band energies, 5 runs (20 atoms, 200 k-points, spin-polarised): from 5.1 min (bands at 49 k-points) to 10 min (bands at 324 k-points) on 16 vCPUs (Intel Xeon), summing to 34 min.", "BoltzTraP2, band interpolation and Boltzmann transport, 3 runs (20 atoms, 12 bands): from 3 s (49 irreducible k-points) to 5 s (324 irreducible k-points) on 4 vCPUs, summing to 11 s.", "Together these used 9.0 vCPU-hours."]}}